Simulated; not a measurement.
{"formula": "YCo4Si6", "space_group": "I-42m", "property": "electric field gradients and quadrupole couplings", "method": {"name": "r²SCAN", "program": "dft", "known_error": "In our tests on 74 crystals, 83 quadrupole couplings of various elements lay typically 10% from the measured ones, and within 25% four times in five, though small ones can be far off."}, "notes": ["The gradients are for atoms at rest. Vzz is the tensor's principal value of largest size. A coupling is the size of eQVzz/h, for the isotope's tabulated quadrupole moment Q (Stone, IAEA, INDC(NDS)-0833, 2021). A site's number counts its element's sites in the structure's order.", "The remaining notes are on the crystal's structure and ground state.", "r²SCAN puts the magnetic metals Cr, Fe and Co too low in energy beside many of their compounds, so one that has been made can seem unstable, most of all where that element is among its competing phases."], "caution": "Some of these results are doubtful; see the notes after them.", "structure": {"cell": {"a": 6.038, "c": 8.209}, "sites": [["Y", "2a", 0, 0, 0], ["Co", "8i", 0.1723, 0.1723, 0.4097], ["Si", "4c", 0, 0.5, 0], ["Si", "8i", 0.1821, 0.1821, 0.6914]], "relaxed_in": "r²SCAN", "starting_structure": "a calculated one from the Open Quantum Materials Database"}, "values": {"sites": {"Y": {"Vzz_1e21_V_per_m2": 11.8, "asymmetry": 0.0}, "Co": {"Vzz_1e21_V_per_m2": -3.6, "asymmetry": 0.07, "Vzz_axis": "at 35° to its shortest bond (to Si)", "isotope": "59Co", "quadrupole_coupling_size_MHz": 36.5, "highest_NQR_line_MHz": 7.83}, "Si1": {"Vzz_1e21_V_per_m2": 5.84, "asymmetry": 0.12}, "Si2": {"Vzz_1e21_V_per_m2": -6.64, "asymmetry": 0.28}}}, "ground_state": {"method": "r²SCAN", "program": "dft", "energy_above_hull_meV_per_atom": 106, "magnetic_order": "none"}, "notes_on_the_results": {"notes": ["Among the atoms of Co, Vzz lies along 4 different directions.", "By Löwdin's projections, Co's d orbitals hold 8.08 electrons, and dxy + dx²−y² − (dxz + dyz)/2 − dz² is −0.09, with z along the axis of Vzz. These counts move charge from anions to cations, so they compare only between sites with like neighbours, and to about 0.03 electron. A positive imbalance makes Vzz more positive, but uneven p orbitals, which aren't counted, often outweigh it.", "At Y, Si1 and Si2, a coarser mesh of k-points may change the gradient by up to a quarter, or by 0.04 × 10²¹ V/m² where it is small."]}, "run_times": {"this_property": ["r²SCAN single point with electric field gradients (11 atoms, 11×11×11 k-mesh): 12 s on 16 vCPUs (AMD EPYC).", "r²SCAN single point with electric field gradients (11 atoms, 600 k-points): 14 s on 4 vCPUs (AMD EPYC).", "r²SCAN single point (11 atoms, 600 k-points): 19 s on 4 vCPUs (AMD EPYC).", "Together these used 5.4 vCPU-minutes."]}}